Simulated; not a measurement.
{"formula": "Ca2ZnAl", "space_group": "P4/mmm", "property": "electric field gradients and quadrupole couplings", "method": {"name": "r²SCAN", "program": "dft", "known_error": "In our tests on 74 crystals, 83 quadrupole couplings of various elements lay typically 10% from the measured ones, and within 25% four times in five, though small ones can be far off."}, "notes": ["The gradients are for atoms at rest. Vzz is the tensor's principal value of largest size. A coupling is the size of eQVzz/h, for the isotope's tabulated quadrupole moment Q (Stone, IAEA, INDC(NDS)-0833, 2021)."], "caution": "Some of these results are doubtful; see the notes after them.", "structure": {"cell": {"a": 5.278, "c": 3.618}, "sites": [["Ca", "2e", 0, 0.5, 0.5], ["Zn", "1a", 0, 0, 0], ["Al", "1c", 0.5, 0.5, 0]], "relaxed_in": "r²SCAN", "starting_structure": "a calculated one from the Alexandria database"}, "values": {"sites": {"Ca": {"Vzz_1e21_V_per_m2": -1.05, "asymmetry": 0.49, "isotope": "43Ca", "quadrupole_coupling_size_MHz": 1.03, "highest_NQR_line_MHz": 0.215}, "Zn": {"Vzz_1e21_V_per_m2": -0.95, "asymmetry": 0.0, "isotope": "67Zn", "quadrupole_coupling_size_MHz": 2.8, "highest_NQR_line_MHz": 0.839}, "Al": {"Vzz_1e21_V_per_m2": 1.15, "asymmetry": 0.0, "Vzz_axis": "along c", "isotope": "27Al", "quadrupole_coupling_size_MHz": 4.06, "highest_NQR_line_MHz": 1.22}}}, "ground_state": {"method": "r²SCAN", "program": "dft", "energy_above_hull_meV_per_atom": 63, "magnetic_order": "none"}, "notes_on_the_results": {"notes": ["By Löwdin's projections, Al's p orbital along the axis of Vzz holds 0.75 electrons, and the two across it 0.97 each on average. These counts move charge from anions to cations, so they compare only between sites with like neighbours, and to about 0.03 electron. In our tests such counts followed large changes of a gradient, but not always those of about 10%.", "At Ca and Zn, a coarser mesh of k-points may change the gradient by up to a quarter, or by 0.04 × 10²¹ V/m² where it is small.", "The remaining notes are on the crystal's structure and ground state.", "Another structure of this formula, one from Alexandria in space group Amm2, lies 20 meV per atom below the crystal."]}, "run_times": {"this_property": ["r²SCAN single point with electric field gradients (4 atoms, 9,900 k-points): 14 s on 16 vCPUs (Intel Xeon).", "r²SCAN single point with electric field gradients (4 atoms, 3,872 k-points): 32 s on 4 vCPUs (Intel Xeon).", "r²SCAN single point (4 atoms, 2,106 k-points): 24 s on 4 vCPUs (Intel Xeon).", "Together these used 7.5 vCPU-minutes."]}}